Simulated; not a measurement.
{"what": "Modifying a surface, as before an etch: added H, on bare Pd(111)", "coverage": "4 H atoms in the cell, which is 5.1 per nm², or 1/3 for each (1×1) cell of the unreconstructed face", "series": "The coverage changes, through 1, 3, 4, 6, 9, 12 and 18 in the cell.", "method": "Plane-wave PAW DFT in our DFT code, with a smooth cutoff centred on 570 eV, a shifted 4×4 mesh, a dipole correction, and Gaussian smearing of 0.2 eV, extrapolated to zero. Slabs and gases were relaxed in r²SCAN+rVV10. RPBE and rev-vdW-DF2 are single points on the r²SCAN+rVV10 structures and lattice, and of those only rev-vdW-DF2 has dispersion. The cell keeps the untreated lattice, so a modified layer can be strained. Energies have no zero-point, thermal or spin–orbit terms, and none is a barrier. Each slab's energy had a search for lower electronic states, spin-polarised ones included. Each gas is the lowest of a few shapes, in each functional's own lowest spin, which needn't be the measured ground state.", "starting_surface": "Pd₆₀, over 78.6 Å². The slab was cut from the bulk crystal, with 5 atomic layers. The lowest 2 are held at the bulk's places.", "search": "Basin hopping with short anneals, on the learned potentials PET-MAD-XS and PET-MAD-S (1.6), which have no spin, tried 7,697 structures, with the added atoms on the surface, in its bonds and beneath it. The lowest structures with other added elements were also tried here, first on a learned potential. The surface's own atoms could move, but none was added or lost. A structure didn't count if a molecule had come off (but for a hydride that hydrogen bonds hold), if two like added atoms had bonded, if one lay among the held atoms, or if it stood over 6 Å above the starting top. DFT calculated 16 of them and relaxed 5, with PET-MAD-S choosing the optimiser's steps. The lowest in this cell needn't be the real surface's form, nor one that it can reach.", "known_errors": "This kind's check against measurements passed for structures, and missed for energies and levels. In r²SCAN+rVV10, 25 bond lengths of adatoms on metals, Si and Ge were off by a mean 1.3% (0.03 Å), and the commonest site was right in all 30 layers, though for I on Ni(100) the lowest structure was a rebuilt one, and not the measured overlayer. It overbound H, O, Cl and I on metals by a mean 12% of the bond to the free atom (0.41 eV in 14 cases, against a mark of 8%), and by 28% in the four with a halogen. On those 14, rev-vdW-DF2 erred by 12% and RPBE by 5%. They take the lowest calculated coverage, which can be below the measured one. In r²SCAN+rVV10, eight changes of a work function, ionisation energy or electron affinity were off by a mean 38% (0.51 eV, against a mark of 25%), and 11 of 12 measured signs were right. The largest error was 87% (2.6 eV), for O on diamond, where the search found a rebuilt layer that the real surface needn't have. Against nine measured enthalpies of reactions among main-group gases, the bare electronic energies were off by a mean 2% (0.16 eV) in r²SCAN+rVV10, 8% in RPBE, 5% in rev-vdW-DF2 and 2% in HSE06. Against four of tungsten's fluorides, which also lack spin–orbit coupling, r²SCAN+rVV10 overbound by a mean 7% (0.9 eV). Removal energies haven't been checked against measurements, and aren't etch rates. They can jump by several eV between coverages, with how well the hole heals. Of about 1,600 whose remaining atoms another calculation also reached, a fifth were over 10% lower with the rest in its lowest known form. RPBE's removal energies can be far below the others'. In one test each on Si, TiN and HfO₂, relaxing the slabs in RPBE at its own volume raised them by 1, 5 and 19% (up to 0.65 eV), which closed under a fifth of that difference. A second search, twice as hard and from another seed, ended over 0.05 eV a cell above or below the first in 3 of 78 plain overlayers, and in 33 of 76 rebuilt layers. Those 33 differed by a median 3% of the mean reaction energy (0.04 eV), and four by over 10%. On the same structures and one k-point, VASP differed from our DFT code by a mean 0.7% in both 173 reaction energies (0.01 eV) and 100 removal energies (0.03 eV).", "doubts": ["Some of these results are doubtful; see the notes after them."], "lowest_structure_in_r²SCAN+rVV10": "The added atoms lie on the surface, and break none of its back bonds.", "reaction_energies_eV (negative is downhill)": [{"reaction": "1/2 H₂(g) → H(surface)", "mean_from_the_starting_surface": {"r²SCAN+rVV10": -0.63, "RPBE": -0.37, "rev-vdW-DF2": -0.54}, "methods_on_its_sign": "they agree", "mean_from_3_to_4_in_the_cell": {"r²SCAN+rVV10": -0.63, "RPBE": -0.39, "rev-vdW-DF2": -0.54}}, {"reaction": "H(g) → H(surface)", "mean_from_the_starting_surface": {"r²SCAN+rVV10": -2.97, "RPBE": -2.66, "rev-vdW-DF2": -2.97}, "methods_on_its_sign": "they agree"}], "taking_off_an_atom": {"about": "The energy to take one atom of the surface into the gas, alone or with ligands from within 5 Å. PET-MAD-S ranked up to 12 unlike atoms that have enough within that reach, mostly with only their own and the nearest others, and DFT relaxed what the easiest of those left behind. That had no further search, so each value is an upper bound on its reaction's energy in this cell. A lone atom was taken from a modified site. Bonds and moves are net changes, since a like atom can drop into the hole. Only these products were tried.", "from_this_surface": [{"leaves_as": "Pd(g)", "its_unpaired_electrons_in_r²SCAN+rVV10": 0, "energy_eV": {"r²SCAN+rVV10": 5.51, "RPBE": 3.91, "rev-vdW-DF2": 5.02}, "methods_on_the_sign": "they agree", "bonds_cut": {"Pd–Pd": 9, "Pd–H": 1}, "atoms_tried": 1, "largest_move_of_the_rest_Å": 0.23, "doubts": ["Some of these results are doubtful; see the notes after them."], "notes_on_the_results": {"doubts": ["It's magnetic in r²SCAN+rVV10 (21.3 μB over all atoms) but hardly or not at all in RPBE, so that may be r²SCAN's known excess of magnetism.", "In r²SCAN+rVV10 the program warned of: unconfirmed state.", "In RPBE the program warned of: unconfirmed state.", "In rev-vdW-DF2 the program warned of: unconfirmed state."]}}], "from_the_starting_surface": [{"leaves_as": "Pd(g)", "its_unpaired_electrons_in_r²SCAN+rVV10": 0, "energy_eV": {"r²SCAN+rVV10": 5.48, "RPBE": 3.9, "rev-vdW-DF2": 4.99}, "methods_on_the_sign": "they agree", "bonds_cut": {"Pd–Pd": 9}, "atoms_tried": 1, "largest_move_of_the_rest_Å": 0.06, "doubts": ["Some of these results are doubtful; see the notes after them."], "notes_on_the_results": {"doubts": ["It's magnetic in r²SCAN+rVV10 (23.8 μB over all atoms) but hardly or not at all in RPBE, so that may be r²SCAN's known excess of magnetism.", "In r²SCAN+rVV10 the program warned of: unconfirmed state.", "In RPBE the program warned of: unconfirmed state.", "In rev-vdW-DF2 the program warned of: unconfirmed state."]}}]}, "the_modified_layer": {"about": "All in r²SCAN+rVV10, as means over each group. For the surface's own atoms, two numbers are the values before and after the modification. Bonds are judged by distance. A back bond joins two of the starting surface's atoms, other than H and terminal groups, and counts as broken once it's 25% longer or another atom has gone into it. ICOHP (more negative for a stronger covalent bond, and not a bond energy) and the bond order ICOBI come from our DFT code's own, still provisional projection, and compare only between bonds of the same elements. Bader's charges are left out where their basins are in doubt. Löwdin's depend on the projection, and show only trends.", "added_atoms": [{"atoms": "4 H, bonded to 3 Pd, in an fcc hollow", "height_over_those_Å": 0.8, "Bader_charge_e": -0.11, "Löwdin_charge_e": -0.14, "H–Pd": {"length_Å": 1.794, "ICOHP_eV": -1.71, "ICOBI": 0.25}}], "lowest_and_highest_added_atom_over_the_starting_top_Å": [0.82, 0.82], "mean_distance_to_the_nearest_like_added_atom_Å": {"H": 4.76}, "the_surface's_atoms": [{"atoms": "12 Pd, bonded to 1 H of the added atoms", "rise_Å": 0.03, "Bader_charge_e": [-0.04, 0.01], "change_of_Löwdin_charge_e": 0.07, "size_of_the_Hirshfeld_moment_μB": [0.35, 0.19], "back_bonds_an_atom": {"before": 9.0, "kept": 9.0}, "kept_back_bonds": {"to": "Pd", "length_Å": [2.754, 2.759], "ICOHP_eV": [-0.91, -0.84], "ICOBI": [0.171, 0.153]}}], "broken_back_bonds_in_the_cell": 0, "the_cell's_net_and_summed_absolute_moments_μB": {"before": [24.22, 24.2], "after": [21.7, 21.8]}}, "levels_eV": {"work_function_before_and_after": {"r²SCAN+rVV10": [5.26, 5.4], "RPBE": [5.03, 5.14], "rev-vdW-DF2": [5.5, 5.58]}, "its_change": {"r²SCAN+rVV10": 0.14, "RPBE": 0.11, "rev-vdW-DF2": 0.08}}, "other_structures": {"others_that_r²SCAN+rVV10_relaxed_to_within_0.01_to_0.2_eV_a_cell": 2}, "structure": {"about": "Relaxed in r²SCAN+rVV10, in Cartesian Å, and without its 36 deepest atoms.", "cell": [[9.529, 0.0, 0.0], [-4.765, 8.253, 0.0], [0.0, 0.0, 28.0]], "added": ["H 0.00 2.75 11.80", "H 4.76 2.75 11.80", "H 2.38 6.88 11.80", "H -2.38 6.88 11.80"], "others": ["Pd 1.58 0.02 11.01", "Pd 3.96 1.36 11.01", "Pd 3.99 6.88 11.01", "Pd 1.61 2.75 11.01", "Pd 6.34 0.02 11.01", "Pd 3.96 4.14 11.01", "Pd 6.34 5.49 11.01", "Pd -0.80 4.14 11.01", "Pd -0.78 6.88 11.01", "Pd 1.58 5.49 11.01", "Pd 6.37 2.75 11.01", "Pd 8.73 1.36 11.01", "Pd -3.97 6.88 8.73", "Pd 0.79 1.38 8.73", "Pd -1.59 8.25 8.73", "Pd 0.79 4.12 8.73", "Pd 0.80 6.88 8.73", "Pd 5.56 1.38 8.73", "Pd 3.18 5.50 8.73", "Pd 5.56 4.12 8.73", "Pd -1.58 2.75 8.73", "Pd -1.59 5.51 8.73", "Pd 3.18 2.75 8.73", "Pd 3.17 8.25 8.73"]}, "notes_on_the_results": {"doubts": ["It's magnetic in r²SCAN+rVV10 (21.8 μB over all atoms) but hardly or not at all in RPBE, so that may be r²SCAN's known excess of magnetism.", "In r²SCAN+rVV10 the program warned of: unconfirmed state.", "In RPBE the program warned of: unconfirmed state.", "In rev-vdW-DF2 the program warned of: unconfirmed state.", "Of the starting surface: It's magnetic in r²SCAN+rVV10 (24.2 μB over all atoms) but hardly or not at all in RPBE, so that may be r²SCAN's known excess of magnetism."]}, "run_times": ["r²SCAN+rVV10 relaxation of the starting surface in our DFT code, with other functionals' single points (60 atoms): 1,795 s on 16 vCPUs (AMD EPYC).", "r²SCAN+rVV10 relaxations of a gas in our DFT code, with other functionals' single points, 3 runs (1 to 2 atoms): 29 to 261 s each on 8 vCPUs (AMD EPYC).", "relaxations with the treatment undone, on the learned potential PET-MAD-S (1.6): 20 s on 32 vCPUs (AMD EPYC).", "r²SCAN+rVV10 relaxations of the surfaces that products leave behind, in our DFT code, with other functionals' single points, 2 runs (59 to 63 atoms): 778 to 1,076 s each on 32 vCPUs (AMD EPYC).", "basin hopping on the learned potentials PET-MAD-XS and PET-MAD-S (1.6), 2 runs (64 atoms): 507 to 892 s each on 16 vCPUs (AMD EPYC).", "r²SCAN+rVV10 relaxations of a coverage's candidates in our DFT code, with other functionals' single points (64 atoms): 2,763 s on 32 vCPUs (AMD EPYC).", "relaxations with a learned potential, and not DFT (64 atoms): 1 s on one shared H100."]}